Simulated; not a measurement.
{"formula": "BP", "space_group": "F-43m", "property": "a dopant's or impurity's charge states, levels and formation energy", "of": {"defect": "Cu on B's site"}, "series": ["Guests on B's site in BP (F-43m)", "Cu on B's site in different crystals"], "results": {"r²SCAN": {"method": {"name": "r²SCAN supercell at one k-point, searched from several starting structures in PBEsol, corrected for its size, and set against HSE06's band edges, with the energies of the states that are stable or nearly so from a larger supercell of 128 atoms at four k-points", "program": "VASP 6.6.1 for the supercells and the alignment of the band edges, and our DFT code for the host's permittivities, gap in HSE06 and competing phases, with our own scripts for the search, the relaxations and the size correction", "known_error": "As it's run here, against 45 measured levels of 3d metals on a site (19 in Si or Ge), this method was 0.21 eV off on average, or 17% of the gap (101% at worst), and mostly too high, where guessing mid-gap is 24% off. Any that it didn't find in the gap (8) count as at its edge. That missed our pass mark, since it often mistook the change from one guest to another. As it's run here, 30 levels of 3d metals were 0.19 eV from measured ones on average, or 22% of their mean depth, and mostly too high. Any that it didn't find in the gap (1) count as at its edge. The tests of the method as it's run here weren't blind: the calculation, and our rules for which values count, were refined after results on those cases had been seen, though nothing was fitted to them. With earlier builds and no larger supercell, a blind test passed our mark on 28 levels of Ti to Cu, nearly all in tetrahedral semiconductors, whose depths were 0.18 eV from measured ones on average (21% of the mean depth), though both in gaps of over 3.5 eV were 0.8 eV too high. Localised holes have come out as much as 0.8 eV too deep, which for Zn in Ga₂O₃ was 108% of the measured depth. Formation energies were checked only for 8 interstitial 3d metals in Si, and were 0.43 eV (16%) from measured ones on average, and mostly too low.", "formation_energies": "They are VASP's, all lowered by 0.06 eV, which is our DFT code's difference from it on single points at a charge of −2, each with its own elements. That is because VASP's PAW files here are lighter."}, "values": {"host_band_gap_in_HSE06_eV": 1.96, "stable_charges": [1, 0, -1, -2], "transition_levels": [{"charges": "+1/0", "above_valence_band_eV": 0.44, "below_conduction_band_eV": 1.52}, {"charges": "0/-1", "above_valence_band_eV": null, "below_conduction_band_eV": null}, {"charges": "-1/-2", "rests_on": "the carrier's orbital in the distorted cell without it, which avoids self-interaction", "above_valence_band_eV": 1.71, "below_conduction_band_eV": 0.25, "kind": "hole localised at the defect"}], "formation_energy_with_fermi_level_at_valence_band_top_eV": {"+1": 2.36, "0": 2.8, "-1": 3.73, "-2": 5.44}, "formation_energy_with_fermi_level_in_mid_gap_eV": 2.74, "growth_for_these_energies": {"favours_the_defect": "most", "chemical_potentials_from_elements_at_0_K_eV": {"Cu": -0.08, "B": -0.75}, "in_equilibrium_with": ["solid Cu₂P from Alexandria", "solid CuP₂ from the Materials Project"]}, "unpaired_electrons": {"+1": 1, "0": 0, "-1": 1, "-2": 0}, "capture_of_a_carrier": {"check_of_the_relaxation_energy": {"method": "r²SCAN in VASP, on its own structures, corrected for each cell's size", "in_the_first_supercell_at_one_k_point_eV": 0.14, "in_128_atoms_with_four_k_points_eV": 0.06, "note": "With those four the defect's level is a partly filled band, which can hide a real Jahn–Teller distortion, so that cell's value may itself be too low."}, "doubt": "In r²SCAN a larger supercell with four k-points makes the relaxation energy 57% lower. With those four the defect's level is a partly filled band, which can hide a real Jahn–Teller distortion, so that cell's value may itself be too low. Neither cell's value is known to be right. This capture's own is the first cell's, so it and the distance, Huang–Rhys factor, barrier and emission that go with it can't be trusted. The zero-phonon line doesn't depend on it.", "charge_before": 1, "captures": "electron", "zero_phonon_line_eV": 1.52, "relaxation_energy_eV": 0.14, "mean_phonon_energy_meV": 63, "huang_rhys_factor": null, "classical_barrier_to_nonradiative_capture_eV": null, "emission_peak_if_radiative_eV": null, "emission_width_at_300_K_eV": null}}, "bader_charges": {"method": "Bader's partition of r²SCAN's density in our DFT code, on VASP's structures and spins, in units of e. They are usually much smaller than formal charges.", "by_the_cell's_charge": {"+1": {"guest": 0.18, "atom_that_it_replaces": 0.67, "nearest_neighbours": [{"element": "P", "count": 4, "mean_charge": -0.65, "in_the_perfect_crystal": -0.67}]}, "0": {"guest": 0.12, "atom_that_it_replaces": 0.67, "nearest_neighbours": [{"element": "P", "count": 4, "mean_charge": -0.61, "in_the_perfect_crystal": -0.67}]}, "−2": {"guest": 0.05, "atom_that_it_replaces": 0.67, "nearest_neighbours": [{"element": "P", "count": 4, "mean_charge": -0.55, "in_the_perfect_crystal": -0.67}]}}}, "second_code": {"method": "Our DFT code repeated the stable states in r²SCAN as single points on VASP's structures and spins, with its own PAW files and its own energies of the elements. It then searched each for a lower electronic state, with the spin free and the atoms held. The structures, the band edges, any change in a larger supercell and any hydrogen-like estimate are taken from the first calculation, so those aren't checked. For a localised carrier only the closed shell at its structure was repeated, since its energy is taken from that.", "levels_above_valence_band": {"(+1/0)": {"VASP_eV": 0.44, "dft_eV": 0.44, "difference_as_percent_of_the_gap": -0.2}, "(−1/−2)": {"VASP_eV": 1.71, "dft_eV": 1.7, "difference_as_percent_of_the_gap": -0.7}}, "formation_energy_from_the_elements_in_mid_gap": {"VASP_eV": 3.47, "dft_eV": 3.42, "difference_as_percent": -1.6}, "search_by_charge": {"+1": "It found no state more than 0.05 eV lower.", "0": "It found no state more than 0.05 eV lower.", "−2": "It found no state more than 0.05 eV lower."}}, "g0w0": {"method": "Our DFT code ran G₀W₀ from r²SCAN, without spin–orbit coupling, on the host's own cell, with a k-mesh of 5×5×5, and on the defect's closed shells, with the supercell's 54 sites and one k-point. A closed shell's quasiparticle gives the level with the atoms held, and our own code corrects that for the cell's size, taking its charge as a point. VASP's energy of the relaxation that follows is added where an electron leaves, and subtracted where one arrives. A level that takes several electrons at once is the mean of its steps. These levels weren't converged in the cell's size or checked against measurements, and a d or f level can depend strongly on the functional from which G₀W₀ starts.", "host's_gap_eV": 2.15, "levels": {"(+1/0)": {"r²SCAN's_level_as_percent_of_HSE06's_gap": 23, "G₀W₀'s_level_above_its_valence_band_eV": 0.45, "as_percent_of_its_gap": 21, "steps": [{"from_charge": 0, "to_charge": 1, "G₀W₀'s_level_with_the_atoms_held_eV": 0.2, "r²SCAN's_relaxation_energy_eV": 0.14, "change_in_a_larger_supercell_eV": 0.12}]}}}}, "HSE06": {"method": {"name": "HSE06 supercell at one k-point, with the atoms relaxed from where r²SCAN left them after a search in PBEsol, and corrected for its size, with r²SCAN's changes of energy in a larger supercell of 128 atoms at four k-points", "program": "Our DFT code, after the semilocal runs in VASP 6.6.1, with our own scripts for the search, the relaxations and the size correction", "known_error": "As it's run here, against 45 measured levels of 3d metals on a site (19 in Si or Ge), this method was 0.18 eV off on average, or 16% of the gap (101% at worst), where guessing mid-gap is 24% off. Any that it didn't find in the gap (7) count as at its edge. That missed our pass mark, since it often mistook the change from one guest to another. As it's run here, 30 levels of 3d metals were 0.18 eV from measured ones on average, or 21% of their mean depth. Any that it didn't find in the gap (5) count as at its edge. The tests of the method as it's run here weren't blind: the calculation, and our rules for which values count, were refined after results on those cases had been seen, though nothing was fitted to them. It usually binds a localised hole less deeply than the study in r²SCAN does."}, "values": {"host_band_gap_eV": 1.96, "stable_charges": [1, 0, -1, -2], "transition_levels": [{"charges": "+1/0", "above_valence_band_eV": 0.28, "below_conduction_band_eV": 1.68}, {"charges": "0/-1", "above_valence_band_eV": 0.75, "below_conduction_band_eV": 1.21}, {"charges": "-1/-2", "above_valence_band_eV": 1.53, "below_conduction_band_eV": 0.43}], "capture_of_a_carrier": {"charge_before": 0, "captures": "electron", "zero_phonon_line_eV": 1.21, "relaxation_energy_eV": 0.13, "mean_phonon_energy_meV": 80, "huang_rhys_factor": 1.7, "classical_barrier_to_nonradiative_capture_eV": 2.18, "emission_peak_if_radiative_eV": 1.08, "emission_width_at_300_K_eV": 0.25}}}, "DD-RSH-CAM": {"method": {"name": "DD-RSH-CAM supercell at one k-point, with the atoms relaxed from where r²SCAN left them after a search in PBEsol, and corrected for its size, with r²SCAN's changes of energy in a larger supercell of 128 atoms at four k-points", "program": "Our DFT code, after the semilocal runs in VASP 6.6.1, with our own scripts for the search, the relaxations and the size correction", "known_error": "As it's run here, against 42 measured levels of 3d metals on a site (19 in Si or Ge), this method was 0.23 eV off on average, or 19% of the gap (89% at worst), where guessing mid-gap is 24% off. Any that it didn't find in the gap (7) count as at its edge. That missed our pass mark, since it often mistook the change from one guest to another. It gave no value for 3 more. As it's run here, 27 levels of 3d metals were 0.44 eV from measured ones on average, or 51% of their mean depth. We count that as a miss. Any that it didn't find in the gap (7) count as at its edge. It gave no value for 3 more, which may be the harder ones. The tests of the method as it's run here weren't blind: the calculation, and our rules for which values count, were refined after results on those cases had been seen, though nothing was fitted to them. Localised holes have come out over 1 eV too deep, which for Li in MgO is over 150% of the measured depth."}, "values": {"host_band_gap_eV": 1.95, "stable_charges": [1, 0, -1, -2], "transition_levels": [{"charges": "+1/0", "above_valence_band_eV": 0.38, "below_conduction_band_eV": 1.57}, {"charges": "0/-1", "above_valence_band_eV": 0.81, "below_conduction_band_eV": 1.15}, {"charges": "-1/-2", "above_valence_band_eV": 1.6, "below_conduction_band_eV": 0.35}], "capture_of_a_carrier": {"charge_before": 0, "captures": "electron", "zero_phonon_line_eV": 1.15, "relaxation_energy_eV": 0.13, "mean_phonon_energy_meV": 80, "huang_rhys_factor": 1.7, "classical_barrier_to_nonradiative_capture_eV": 1.89, "emission_peak_if_radiative_eV": 1.01, "emission_width_at_300_K_eV": 0.26}}}}, "agreement": "The functionals r²SCAN, HSE06 and DD-RSH-CAM agree that this defect can turn positive (a donor level) or negative (an acceptor level), and that it is stable at a charge of +1, 0, −1 and −2. A level counts here however deep it is, and needn't dope the crystal. Of the levels that can be compared, (−1/−2) differs most: r²SCAN, HSE06 and DD-RSH-CAM put it 87%, 78% and 82% of the way up their gaps, and differ by 9% of the gap. Levels that aren't settled in r²SCAN are left out of this comparison, and may differ more. These results aren't independent: the hybrids start from r²SCAN's structures and spins, or from each other's, and try no other charge, and r²SCAN takes HSE06's band edges.", "formation_energy_from_the_elements_in_mid_gap": {"about": "The guest comes from its element at 0 K, and any atom that it replaces returns to its own, so no compound limits their chemical potentials. The Fermi level is in the middle of HSE06's gap, and each method has its own lowest charge there. The elements have r²SCAN's structures and magnetic orders in each method, but for weak moments and moves worth under 0.05 eV, and any change that r²SCAN found in a larger supercell is added in each. Unless it's noted otherwise, the r²SCAN and rev-vdW-DF2 values are VASP's, shifted by our DFT code's difference from it on single points in r²SCAN. The HSE06 value comes from the same code and supercells as its levels, with no dispersion forces. The rev-vdW-DF2 value comes from single points in VASP on r²SCAN's structures and spins, at each charge within 0.5 eV of the lowest in r²SCAN. HSE06's and rev-vdW-DF2's formation energies haven't been checked against measurements.", "r²SCAN": {"program": "VASP, shifted towards our DFT code", "charge": -1, "energy_eV": 3.42}, "HSE06": {"program": "our DFT code", "charge": -1, "energy_eV": 3.65, "by_charge_with_fermi_level_at_valence_band_top_eV": {"+1": 3.6, "0": 3.88, "−1": 4.64, "−2": 6.16}}, "rev-vdW-DF2": {"no_value": "In r²SCAN the state in mid-gap has a localised carrier that this functional isn't expected to hold, so it wasn't run."}, "agreement": {"on_the_sign": "they agree", "spread_eV": 0.23, "spread_as_percent_of_the_mean_size": 7}}, "explaining_quantities": {"about": "These are for the first supercell, and the charges that came out stable, except those whose energy is only an estimate. Each functional relaxes from the last one's structure, and stops once it's predicted to gain under 8 meV more (16 in r²SCAN, after its first step), so distances may be a few hundredths of an Å off its own minimum, or still the last one's. One k-point can split bonds that should be equal, by as much as 6% for a soft centre in a narrow gap, and so a splitting of that size doesn't show a real distortion. A guest's move off its site may be false too. Orbitals are Kohn–Sham ones at the supercell's one k-point, which misses the band edges, and count from that functional's own valence-band top with no correction for the cell's charge, so they aren't transition levels. The nearest atoms needn't all be bonded.", "host_band_edges_on_r²SCAN's_structure_with_the_mean_potentials_aligned": {"r²SCAN": {"valence_band_top_eV": 0.0, "conduction_band_bottom_eV": 1.44}, "HSE06": {"valence_band_top_eV": -0.38, "conduction_band_bottom_eV": 1.58}}, "host_static_permittivity_in_r²SCAN_principal_values": [8.8, 8.8, 8.8], "r²SCAN": {"moments_and_shares": "within VASP's atomic spheres", "nearest_atoms_of_the_replaced_atom_Å": {"P": [1.96, 1.96, 1.97, 1.97]}, "by_charge": {"+1": {"no_atom_moved_in_this_functional": true, "nearest_atoms_Å": {"P": [2.11, 2.11, 2.18, 2.18]}, "guest_off_its_site_Å": 0.11, "largest_move_of_a_host_atom_Å": 0.21, "the_cell's_moment_μB": 1, "moment_on_the_guest_μB": 0.2, "highest_filled_orbital": {"eV": -0.11, "percent_on_the_guest": 27}, "lowest_empty_orbital": {"eV": 0.23, "percent_on_the_guest": 30}}, "0": {"nearest_atoms_Å": {"P": [2.1, 2.1, 2.14, 2.14]}, "guest_off_its_site_Å": 0.07, "largest_move_of_a_host_atom_Å": 0.17, "the_cell's_moment_μB": 0, "highest_filled_orbital": {"eV": 0.07, "percent_on_the_guest": 30}, "lowest_empty_orbital": {"eV": 0.7, "percent_on_the_guest": 24}}, "-1": {"nearest_atoms_Å": {"P": [2.1, 2.1, 2.12, 2.12]}, "guest_off_its_site_Å": 0.08, "largest_move_of_a_host_atom_Å": 0.17, "percent_of_the_trapped_carrier_on_the_guest": 33}, "-2": {"no_atom_moved_in_this_functional": true, "nearest_atoms_Å": {"P": [2.09, 2.09, 2.09, 2.09]}, "guest_off_its_site_Å": 0.03, "largest_move_of_a_host_atom_Å": 0.13, "the_cell's_moment_μB": 0, "highest_filled_orbital": {"eV": 0.97, "percent_on_the_guest": 33}, "lowest_empty_orbital": {"eV": 2.11, "percent_on_the_guest": 2}}}}, "HSE06": {"moments_and_shares": "Hirshfeld's and Voronoi's, in our DFT code", "nearest_atoms_of_the_replaced_atom_Å": {"P": [1.96, 1.96, 1.97, 1.97]}, "by_charge": {"+1": {"nearest_atoms_Å": {"P": [2.13, 2.13, 2.21, 2.21]}, "guest_off_its_site_Å": 0.11, "largest_move_of_a_host_atom_Å": 0.23, "the_cell's_moment_μB": 1, "moment_on_the_guest_μB": 0.22, "highest_filled_orbital": {"eV": -0.13, "percent_on_the_guest": 17}, "lowest_empty_orbital": {"eV": 0.75, "percent_on_the_guest": 21}}, "0": {"nearest_atoms_Å": {"P": [2.11, 2.11, 2.15, 2.15]}, "guest_off_its_site_Å": 0.08, "largest_move_of_a_host_atom_Å": 0.19, "the_cell's_moment_μB": 0, "highest_filled_orbital": {"eV": 0.01, "percent_on_the_guest": 19}, "lowest_empty_orbital": {"eV": 1.15, "percent_on_the_guest": 18}}, "-1": {"nearest_atoms_Å": {"P": [2.11, 2.11, 2.13, 2.13]}, "guest_off_its_site_Å": 0.06, "largest_move_of_a_host_atom_Å": 0.18, "the_cell's_moment_μB": 1, "moment_on_the_guest_μB": 0.24, "highest_filled_orbital": {"eV": 0.48, "percent_on_the_guest": 16}, "lowest_empty_orbital": {"eV": 1.56, "percent_on_the_guest": 23}}, "-2": {"no_atom_moved_in_this_functional": true, "nearest_atoms_Å": {"P": [2.09, 2.09, 2.09, 2.09]}, "guest_off_its_site_Å": 0.03, "largest_move_of_a_host_atom_Å": 0.13, "the_cell's_moment_μB": 0, "highest_filled_orbital": {"eV": 0.86, "percent_on_the_guest": 21}, "lowest_empty_orbital": {"eV": 2.65, "percent_on_the_guest": 1}}}}, "DD-RSH-CAM": {"moments_and_shares": "Hirshfeld's and Voronoi's, in our DFT code", "nearest_atoms_of_the_replaced_atom_Å": {"P": [1.96, 1.96, 1.97, 1.97]}, "by_charge": {"+1": {"nearest_atoms_Å": {"P": [2.14, 2.14, 2.22, 2.22]}, "guest_off_its_site_Å": 0.1, "largest_move_of_a_host_atom_Å": 0.24, "the_cell's_moment_μB": 1, "moment_on_the_guest_μB": 0.21, "highest_filled_orbital": {"eV": -0.06, "percent_on_the_guest": 15}, "lowest_empty_orbital": {"eV": 0.91, "percent_on_the_guest": 19}}, "0": {"nearest_atoms_Å": {"P": [2.12, 2.12, 2.16, 2.16]}, "guest_off_its_site_Å": 0.07, "largest_move_of_a_host_atom_Å": 0.19, "the_cell's_moment_μB": 0, "highest_filled_orbital": {"eV": 0.07, "percent_on_the_guest": 17}, "lowest_empty_orbital": {"eV": 1.29, "percent_on_the_guest": 16}}, "-1": {"nearest_atoms_Å": {"P": [2.12, 2.12, 2.14, 2.14]}, "guest_off_its_site_Å": 0.06, "largest_move_of_a_host_atom_Å": 0.19, "the_cell's_moment_μB": 1, "moment_on_the_guest_μB": 0.25, "highest_filled_orbital": {"eV": 0.47, "percent_on_the_guest": 13}, "lowest_empty_orbital": {"eV": 1.74, "percent_on_the_guest": 22}}, "-2": {"nearest_atoms_Å": {"P": [2.1, 2.1, 2.11, 2.11]}, "guest_off_its_site_Å": 0.02, "largest_move_of_a_host_atom_Å": 0.15, "the_cell's_moment_μB": 0, "highest_filled_orbital": {"eV": 0.89, "percent_on_the_guest": 18}, "lowest_empty_orbital": {"eV": 2.63, "percent_on_the_guest": 1}}}}}, "structure": {"host": {"relaxed_in": "r²SCAN", "relaxed_by": "our DFT code", "cell": {"a": 4.536}, "sites": [["B", "4a", 0, 0, 0], ["P", "4c", 0.25, 0.25, 0.25]], "starting_structure": "a measured one from the Crystallography Open Database"}, "defect_in_r²SCAN": {"supercell_vectors_Å": [[-6.804, 0.0, 6.804], [0.0, 6.804, 6.804], [-6.804, 6.804, 0.0]], "the_16_nearest_atoms_from_the_guest_by_charge_Å": {"+1": [["P", 1.27, -1.28, -1.1], ["P", -1.27, 1.28, -1.1], ["P", 1.21, 1.21, 1.35], ["P", -1.21, -1.22, 1.35], ["B", -2.29, 0.0, -2.18], ["B", 2.29, 0.0, -2.18], ["B", -0.01, 2.29, -2.18], ["B", 0.01, -2.29, -2.18], ["B", 2.26, 2.27, 0.07], ["B", -2.27, -2.27, 0.07], ["B", -2.3, 2.3, 0.11], ["B", 2.3, -2.31, 0.11], ["B", 2.27, -0.01, 2.37], ["B", -2.27, 0.01, 2.37], ["B", -0.01, 2.28, 2.37], ["B", 0.01, -2.28, 2.37]], "0": [["P", 1.23, -1.24, -1.15], ["P", -1.23, 1.24, -1.15], ["P", 1.17, 1.18, 1.34], ["P", -1.17, -1.18, 1.34], ["B", -2.24, -2.24, 0.05], ["B", 2.24, 2.25, 0.05], ["B", -2.29, 0.02, -2.23], ["B", 0.02, -2.29, -2.23], ["B", 2.29, -0.02, -2.23], ["B", -0.02, 2.29, -2.24], ["B", -2.28, 2.29, 0.05], ["B", 2.29, -2.29, 0.05], ["B", 2.27, -0.01, 2.36], ["B", -2.27, 0.01, 2.36], ["B", -0.01, 2.28, 2.36], ["B", 0.01, -2.28, 2.36]], "-1": [["P", 1.23, -1.24, -1.16], ["P", -1.23, 1.24, -1.16], ["P", 1.18, 1.19, 1.3], ["P", -1.18, -1.19, 1.3], ["B", -0.02, 2.29, -2.22], ["B", 2.29, -0.02, -2.22], ["B", 0.02, -2.29, -2.22], ["B", -2.29, 0.02, -2.22], ["B", 2.26, 2.27, 0.08], ["B", -2.27, -2.27, 0.08], ["B", 2.28, -2.29, 0.05], ["B", -2.29, 2.28, 0.05], ["B", 2.27, 0.01, 2.36], ["B", -2.28, -0.01, 2.36], ["B", 0.0, 2.28, 2.36], ["B", -0.01, -2.28, 2.36]], "-2": [["P", -1.21, 1.21, -1.19], ["P", 1.21, -1.21, -1.19], ["P", 1.2, 1.2, 1.22], ["P", -1.2, -1.2, 1.22], ["B", 0.03, -2.29, -2.25], ["B", -2.28, 0.03, -2.26], ["B", -0.03, 2.29, -2.26], ["B", 2.28, -0.03, -2.26], ["B", -2.28, 2.28, 0.0], ["B", 2.28, -2.28, 0.0], ["B", -2.29, -2.29, 0.05], ["B", 2.29, 2.29, 0.05], ["B", -0.02, -2.28, 2.31], ["B", 0.02, 2.28, 2.31], ["B", -2.28, -0.02, 2.31], ["B", 2.28, 0.02, 2.31]]}}}, "notes": {"on all the methods": ["Charges from +2 to −4 were calculated, in a supercell of 54 atoms whose images lie 9.6 Å apart. There, at one mean-value k-point, away from Γ, VASP relaxed 43 defect structures with PBEsol, and then, with r²SCAN, the best at each charge that the defect held. A relaxation stops, often at its first step in the second functional, once it is predicted to gain under 4 meV more in the first or 8 meV in the second (16 after its first step), and that gain is counted. One that runs out of steps may have up to 50 meV left. The size correction (after Kumagai and Oba) uses a static permittivity of 8.8. Of the structures in PBEsol, 20 began from random distortions, at charges of +2, +1, 0, −1 and −2. Where PBEsol left other forms near the best there, the lowest few were relaxed in r²SCAN too. That stage found no clearly lower state that is counted.", "Only the nearest neighbours are listed, so longer bonds may be left out.", "Every value leaves out spin–orbit coupling, which in r²SCAN hardly changes the host's gap.", "The host was relaxed with its symmetry kept. On a coarser k-mesh that both codes took, VASP's gap with the supercell's PAW files differs from our DFT code's in HSE06 by −0.009 eV (−0.5%), and in DD-RSH-CAM by +0.012 eV (+0.6%).", "DD-RSH-CAM's share of exact exchange comes from the electronic permittivity in r²SCAN, and wasn't made self-consistent. Fitted to the screening in the random-phase approximation on r²SCAN's bands, its inverse range is 1.42 Å⁻¹.", "The search can still miss a lower structure. In 91 settled defects of a random sample, twelve further random starting structures at each charge that they held lowered the least energy at some Fermi level by over 0.1 eV in 11, in r²SCAN's first supercell. The median of those falls was 0.4 eV (17% of the gap), and the largest 1.9 eV. Counting unstable charges too, 27 of 424 states fell by over 0.1 eV. This record's values include no such further random structures.", "To scale any error here, 0.1 eV is 5.1% of this crystal's gap in HSE06. The tests and other runs of ours that the methods' notes cite mostly used earlier builds of the programs."], "on r²SCAN": ["Aligned by the mean electrostatic potential, HSE06's valence-band top lies 0.38 eV below r²SCAN's, and its conduction-band bottom 0.14 eV above r²SCAN's, whose gap is 1.44 eV with the supercell's settings. Unless it is said below, a deep level stays put while those edges move, so its depth changes by that edge's shift.", "With r²SCAN, VASP also relaxed the states that are stable or nearly so in a larger supercell, of 128 atoms whose images lie 12.8 Å apart, and corrected them likewise. That changed their energies by −0.01 eV at +2, +0.14 eV at +1, +0.26 eV at 0, +0.03 eV at −1, +0.02 eV at −1 with the hole trapped and −0.27 eV at −2. In that cell they and the perfect crystal were last relaxed with four k-points in place of one, which by itself changed their energies by up to 0.13 eV, except that a state with a trapped or a widely spread carrier kept one, and takes that change from a state without it. The results include those changes, while the structures and the relaxation that follows a capture are the first cell's. Any other charge takes the change of the nearest one that was repeated without a trapped carrier. Counting from the valence-band top, the first cell alone gave (+1/0) at 0.32 eV; (0/−1) unsettled at 1.16 eV. A still larger cell might move (+1/0), (−1/−2) and the formation energy by up to as much again, either way.", "The level (0/−1) isn't settled, since if the localised hole comes out too deep, it comes out too near the valence band. The crossing (0/−2) doesn't depend on that, and lies 1.32 eV above the valence-band top. At the level (−1/−2) the hole is localised on and around one Cu (one with 4 P neighbours). Its energy is taken from the orbital that it empties, in the distorted cell with that orbital filled, since r²SCAN would spread it out, and moves with the valence-band top from r²SCAN to HSE06.", "At a charge of −2, it has 4 P at 2.09 Å, where B had 4 P at 1.96 Å. At a charge of 0, it has 4 P at 2.10 to 2.14 Å, where B had 4 P at 1.96 Å. At a charge of +1, with one unpaired electron, it has 4 P at 2.11 to 2.18 Å, where B had 4 P at 1.96 Å. At a charge of −1 the defect has the localised hole. 33% of its orbital is on one Cu, with 29% in all on two P nearby. The Cu's 4 bonds to P, of 2.09 Å, lengthen by 0.02 Å.", "At a charge of +1 the defect can capture an electron from the conduction-band bottom, which frees 1.52 eV. The atoms then move, by 0.9 amu^½ Å in mass-weighted distance, and give 0.14 eV to phonons. By the forces that set off that motion, the phonons' mean energy is 63 meV. Any error in HSE06's gap passes into these energies. This isn't the light of a transition within Cu's own d or f shells, which wasn't calculated. In our tests of an earlier version of this method in GaN, emission peaks were 0.15 to 0.9 eV too low, or 4 to 26% of its gap. In r²SCAN a larger supercell with four k-points makes the relaxation energy 57% lower. With those four the defect's level is a partly filled band, which can hide a real Jahn–Teller distortion, so that cell's value may itself be too low. Neither cell's value is known to be right. This capture's own is the first cell's, so it and the distance, Huang–Rhys factor, barrier and emission that go with it can't be trusted. The zero-phonon line doesn't depend on it.", "Where Cu has a partly filled d or f shell, its levels are less sure, since r²SCAN misplaces such a shell.", "These numbers aren't settled, and are only for information. With the Fermi level at the valence-band top, the formation energy came out at 2.44 eV at a charge of +2. Counted from the valence-band top, the runs put the level (0/−1) at 0.92 eV.", "In GaN, two holes that spread as far over their neighbours as this one still came out about 0.2 eV too deep, or 6% of its gap, in the larger supercell.", "The chemical potentials rest on energies at 0 K in r²SCAN, by our DFT code, of the elements, the host and any competing phases, each relaxed within its symmetry and searched for lower magnetic states in small cells. Those phases were picked from lists of known and predicted crystals by earlier calculations and learned potentials' estimates, so one may have been missed. Unmeasured cells that seem to be only the host with a little of the guest weren't counted.", "The potentials depend on a compound of which our lists have no measured structure. If it isn't really so stable, the defect would usually cost less."], "on HSE06": ["Our DFT code then relaxed the perfect cell and seven of the defect's structures in HSE06, on the same lattice. The perfect cell's atoms hardly moved. The valence-band top is the perfect cell's highest level, moved by HSE06's step from its k-point to the true top, and the gap of 2.0 eV is HSE06's by our DFT code.", "At each structure's end our DFT code searched for a lower electronic state, with the net spin free. The atoms were held in that search, so it can miss a state that is lower only once they have moved. For the states that count it found none more than 0.03 eV lower.", "With r²SCAN, VASP also relaxed the states that are stable or nearly so in a larger supercell, of 128 atoms whose images lie 12.8 Å apart, and corrected them likewise. That changed their energies by −0.01 eV at +2, +0.14 eV at +1, +0.26 eV at 0, +0.02 eV at −1 and −0.27 eV at −2. In that cell they and the perfect crystal were last relaxed with four k-points in place of one, which by itself changed their energies by up to 0.13 eV, except that a state with a trapped or a widely spread carrier kept one, and takes that change from a state without it. HSE06 wasn't run in that cell, and its energies at those charges are given the same changes. A still larger cell might move a level by up to as much again, either way. Any other charge takes the change of the nearest one that was repeated without a trapped carrier. Where its own hole is spread and not trapped, that state takes the change of the one without it.", "As the Fermi level rises through the gap, the defect's charge goes from +1 to 0, then −1, then −2. (+1/0) lies 0.28 eV above the valence-band top and 1.68 eV below the conduction-band bottom. (0/−1) lies 0.75 eV above the valence-band top and 1.21 eV below the conduction-band bottom. (−1/−2) lies 1.53 eV above the valence-band top and 0.43 eV below the conduction-band bottom.", "Counting from the valence-band top, the study from r²SCAN's energies, in the same gap, has (+1/0) at 0.44 eV; (0/−1) unsettled at 0.92 eV; (−1/−2) at 1.71 eV. That study's energy at a charge of −1 isn't plain r²SCAN's, whose self-interaction tends to spread a carrier. The trapped hole's energy is taken from its orbital, as calculated in the same structure without that carrier.", "At a charge of −2, it has 4 P at 2.09 Å, where B had 4 P at 1.96 Å. At a charge of −1, with one unpaired electron and 58% of the atoms' spin on one Cu and two P, it has 4 P at 2.12 Å, where B had 4 P at 1.96 Å. At a charge of 0, it has 4 P at 2.11 to 2.15 Å, where B had 4 P at 1.96 Å. At a charge of +1, with one unpaired electron and 63% of the atoms' spin on one Cu and four P, it has 4 P at 2.13 to 2.21 Å, where B had 4 P at 1.96 Å.", "The defect's own relaxation in HSE06 gained 0.02 eV at +2, 0.01 eV at +1, 0.02 eV at 0, 0.00 eV at −1 and 0.00 eV at −2. With self-interaction taken out, the study in r²SCAN traps a hole 1.71 eV from the valence-band top, at a charge of −1. Methods can differ by half an eV or more on such a carrier, even on one structure.", "At a charge of 0 the defect can capture an electron from the conduction-band bottom, which frees 1.21 eV. The atoms then move, by 0.5 amu^½ Å in mass-weighted distance, and give 0.13 eV to phonons, so the emission peaks at 1.08 eV. By the forces that set off that motion, the phonons' mean energy is 80 meV, and so the Huang–Rhys factor is 1.7. That makes the band 0.24 eV wide at half its height in the cold, and 0.25 eV at 300 K. The two states' parabolas cross 2.2 eV up, which is the classical barrier to capture without light. Any error in HSE06's gap passes into these energies. Stiff modes rule the phonons' mean energy, so the Huang–Rhys factor is a lower bound. This isn't the light of a transition within Cu's own d or f shells, which wasn't calculated. This hybrid's light, as it's calculated here, wasn't checked against measurement. This capture's relaxation rests on one k-point in the first supercell, and has no usable check on more. ", "Where Cu has a partly filled d or f shell, its levels are less sure, since its starting structures and spins come from semilocal functionals, and a hybrid too can misplace such a shell."], "on DD-RSH-CAM": ["Our DFT code then relaxed the perfect cell and seven of the defect's structures in DD-RSH-CAM, on the same lattice. The perfect cell's atoms hardly moved. The valence-band top is the perfect cell's highest level, moved by DD-RSH-CAM's step from its k-point to the true top, and the gap of 2.0 eV is DD-RSH-CAM's by our DFT code. DD-RSH-CAM's share of exact exchange falls from 100% at short range to 11% at long range, which is the inverse of the crystal's electronic permittivity, and is half way between at 0.3 Å.", "At each structure's end our DFT code searched for a lower electronic state, with the net spin free. The atoms were held in that search, so it can miss a state that is lower only once they have moved. For the states that count it found none more than 0.03 eV lower.", "With r²SCAN, VASP also relaxed the states that are stable or nearly so in a larger supercell, of 128 atoms whose images lie 12.8 Å apart, and corrected them likewise. That changed their energies by −0.01 eV at +2, +0.14 eV at +1, +0.26 eV at 0, +0.02 eV at −1 and −0.27 eV at −2. In that cell they and the perfect crystal were last relaxed with four k-points in place of one, which by itself changed their energies by up to 0.13 eV, except that a state with a trapped or a widely spread carrier kept one, and takes that change from a state without it. DD-RSH-CAM wasn't run in that cell, and its energies at those charges are given the same changes. A still larger cell might move a level by up to as much again, either way. Any other charge takes the change of the nearest one that was repeated without a trapped carrier. Where its own hole is spread and not trapped, that state takes the change of the one without it.", "As the Fermi level rises through the gap, the defect's charge goes from +1 to 0, then −1, then −2. (+1/0) lies 0.38 eV above the valence-band top and 1.57 eV below the conduction-band bottom. (0/−1) lies 0.81 eV above the valence-band top and 1.15 eV below the conduction-band bottom. (−1/−2) lies 1.60 eV above the valence-band top and 0.35 eV below the conduction-band bottom.", "Counting from the valence-band top, the study from r²SCAN's energies, in HSE06's gap of 2.0 eV, has (+1/0) at 0.44 eV; (0/−1) unsettled at 0.92 eV; (−1/−2) at 1.71 eV. That puts (+1/0) 1.52 eV and (−1/−2) 0.25 eV below HSE06's conduction-band bottom. That study's energy at a charge of −1 isn't plain r²SCAN's, whose self-interaction tends to spread a carrier. The trapped hole's energy is taken from its orbital, as calculated in the same structure without that carrier.", "At a charge of −2, it has 4 P at 2.11 Å, where B had 4 P at 1.96 Å. At a charge of −1, with one unpaired electron and 60% of the atoms' spin on one Cu and two P, it has 4 P at 2.13 Å, where B had 4 P at 1.96 Å. At a charge of 0, it has 4 P at 2.12 to 2.16 Å, where B had 4 P at 1.96 Å. At a charge of +1, with one unpaired electron and 63% of the atoms' spin on one Cu and four P, it has 4 P at 2.14 to 2.22 Å, where B had 4 P at 1.96 Å.", "The defect's own relaxation in DD-RSH-CAM gained 0.03 eV at +2, 0.02 eV at +1, 0.03 eV at 0, 0.01 eV at −1 and 0.01 eV at −2. With self-interaction taken out, the study in r²SCAN traps a hole 1.71 eV from the valence-band top, at a charge of −1. Methods can differ by half an eV or more on such a carrier, even on one structure.", "At a charge of 0 the defect can capture an electron from the conduction-band bottom, which frees 1.15 eV. The atoms then move, by 0.5 amu^½ Å in mass-weighted distance, and give 0.13 eV to phonons, so the emission peaks at 1.01 eV. By the forces that set off that motion, the phonons' mean energy is 80 meV, and so the Huang–Rhys factor is 1.7. That makes the band 0.25 eV wide at half its height in the cold, and 0.26 eV at 300 K. The two states' parabolas cross 1.9 eV up, which is the classical barrier to capture without light. Any error in DD-RSH-CAM's gap passes into these energies. Stiff modes rule the phonons' mean energy, so the Huang–Rhys factor is a lower bound. This isn't the light of a transition within Cu's own d or f shells, which wasn't calculated. This hybrid's light, as it's calculated here, wasn't checked against measurement. This capture's relaxation rests on one k-point in the first supercell, and has no usable check on more. ", "Where Cu has a partly filled d or f shell, its levels are less sure, since its starting structures and spins come from semilocal functionals, and a hybrid too can misplace such a shell."]}, "run_times": ["HSE06 single point, with a search for lower states, in our DFT code, 2 runs (54 atoms): 62 to 85 s each on 8 vCPUs (AMD EPYC, Intel Xeon).", "HSE06 relaxation, with a search for lower states, in our DFT code, 8 runs (54 atoms): 27 to 586 s each on 8 vCPUs (AMD EPYC, Intel Xeon).", "HSE06 band edges of the host in our DFT code (2 atoms): 5 s on 16 vCPUs (AMD EPYC).", "DD-RSH-CAM single point, with a search for lower states, in our DFT code, 2 runs (54 atoms): 61 to 124 s each on 8 vCPUs (AMD EPYC).", "DD-RSH-CAM relaxation, with a search for lower states, in our DFT code, 8 runs (54 atoms): 44 to 855 s each on 8 vCPUs (AMD EPYC, Intel Xeon).", "DD-RSH-CAM band edges of the host in our DFT code (2 atoms): 6 s on 16 vCPUs (AMD EPYC).", "HSE06 single point of a reference in our DFT code, 2 runs (1 to 12 atoms): 14 to 17 s each on 8 vCPUs (AMD EPYC).", "r²SCAN single point, with a search for lower states, in our DFT code, 5 runs (54 atoms): 19 to 29 s each on 8 vCPUs (AMD EPYC, Intel Xeon).", "r²SCAN single point of a reference in our DFT code, 2 runs (1 to 12 atoms): 4 s each on 8 vCPUs (AMD EPYC).", "G₀W₀ of the host in our DFT code (2 atoms): 14 s on 16 vCPUs (Intel Xeon).", "G₀W₀ of a doped supercell in our DFT code (54 atoms): 18 s on 16 vCPUs (AMD EPYC)."]}